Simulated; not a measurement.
{"formula": "Ge8Te7Se", "space_group": "R3m", "property": "vacancy", "of": {"defect": "Te vacancy", "site": ["Te", "9b", 0.1666, 0.8334, 0.5991], "charge": 0}, "method": {"name": "r²SCAN+rVV10 supercell, relaxed in a fixed cell", "program": "dft", "known_error": "In 25 pure metals the vacancy's energy was 0.3 eV from the measured one on average and up to 1.1 eV off, and five vacancies other than O's in compounds with a gap were 0.2 to 1.1 eV too low; no alloy or metallic compound was checked, and of magnetic compounds only two oxides, whose O vacancies were 0.3 and 0.9 eV too high."}, "notes": ["It is in a supercell of 64 atoms that repeats every 12.0 Å.", "In the compound the chemical potential of Te is at most its element's, and wherever it is lower, the vacancy costs less by as much.", "Only the neutral defect was calculated, though in a crystal with a gap a charged one may cost less.", "An element's sites are numbered in the order in which the structure lists them.", "The values leave out spin–orbit coupling."], "caution": "The crystal's structure or ground state is in some doubt; see the notes after the results.", "values": {"formation_energy_with_its_atom_put_in_its_element_eV": 1.95, "element_as": "trigonal Te (space group P3_121)", "change_of_net_moment_muB": 0.0}, "structure": {"cell": {"a": 8.284, "c": 21.624}, "sites": [["Ge", "3a", 0, 0, 0], ["Ge", "3a", 0, 0, 0.4993], ["Ge", "9b", 0.1585, 0.8415, 0.8318], ["Ge", "9b", 0.1654, 0.8346, 0.334], ["Te", "3a", 0, 0, 0.2663], ["Te", "9b", 0.1665, 0.8335, 0.0991], ["Te", "9b", 0.1666, 0.8334, 0.5991], ["Se", "3a", 0, 0, 0.7716]], "relaxed_in": "r²SCAN+rVV10", "starting_structure": "an ordered model of a disordered alloy, made by putting other elements into a structure from the Materials Project or the Crystallography Open Database and relaxing it with the learned potential PET-OMat"}, "ground_state": {"method": "r²SCAN+rVV10", "program": "dft", "energy_above_hull_meV_per_atom": 37, "magnetic_order": "none"}, "notes_on_the_results": {"notes": ["Of the sites that DFT relaxed, the cheapest is Te3. With no atom moved, it would take 2.87 eV in a run without spin, and perhaps far less with spin.", "Relaxing moves the nearest atoms: 6 Ge by between 0.87 Å inwards and 0.20 Å outwards. The distances that shorten by 0.4 Å or more, to under 3.6 Å, are 2 Ge–Te from 3.20 to 2.76 Å, 2 Ge–Ge from 4.29 to 2.89 Å and 1 Ge–Ge from 3.94 to 2.91 Å.", "The crystal's gap in r²SCAN+rVV10 is 0.43 eV, and the vacancy leaves no level deep in it, and no free electrons or holes. Its filled levels lie in the valence band or near it, so any electrons that it frees lie that low, which doesn't rule out a deep donor.", "A learned potential (PET-OMat) gave DFT its first guesses. It also pushed the atoms around this vacancy to look for other minima, and the lowest that it reached in that way led DFT to the form that counts. Such a search can miss a still lower one. From the undistorted crystal, DFT reached the same energy. Also relaxed: Te2 from its first guess, 0.10 eV higher (its largest move is Ge's 0.84 Å and its shortest new contact is Ge–Te at 2.76 Å); Te2 from a pushed guess, 0.14 eV higher (its largest move is Ge's 2.58 Å and its shortest new contact is Ge–Ge at 2.55 Å); Te1 from a pushed guess, 0.21 eV higher (its largest move is Ge's 0.88 Å and its shortest new contact is Ge–Se at 2.56 Å); Te1 from its first guess, 0.49 eV higher; Te3 from its first guess, 0.80 eV higher.", "The remaining notes are on the crystal's structure and ground state.", "In r²SCAN+rVV10, a gap as narrow as this crystal's is often half the real one, or less."]}, "run_times": {"this_property": ["The learned potential PET-OMat, relaxations of a supercell with a vacancy (63 atoms, 3 defect positions): 81 s on 16 vCPUs (AMD EPYC).", "r²SCAN+rVV10 relaxation in a fixed cell, 10 runs (2×2×2 k-mesh): from 51 s (63 atoms, 7 steps) to 2.4 min (63 atoms, 14 steps) on 16 vCPUs (AMD EPYC), summing to 15 min.", "r²SCAN+rVV10 single point, 24 runs (63 atoms): from 22 s (2×2×2 k-mesh) to 2.7 min (32 k-points) on 16 vCPUs (AMD EPYC), summing to 27 min.", "r²SCAN+rVV10 single point, 2 runs (16 atoms): 20 s (32 k-points) and 52 s (128 k-points) on 4 vCPUs (Intel Xeon).", "Together these used 12 vCPU-hours.", "Its runs, timed or not, include those on the perfect crystal, but not any shared ones behind its element's energy."]}}